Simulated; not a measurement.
{"formula": "ScAlCO", "space_group": "P6_3mc", "property": "electronic permittivity and Born charges", "method": {"name": "HSE06 perturbation theory, with the ions held, on the structure from r²SCAN", "program": "dft", "known_error": "In our tests of HSE06 on 19 crystals without moments, the electronic permittivity was typically 2% from the measured one, and at worst 35% too low."}, "notes": ["The indices and the reflectance, at normal incidence, hold well below the gap and above the vibrations, and the polarisability is by Clausius and Mossotti's relation. A single permittivity is a mean over directions, and the single index and the reflectance follow from the mean electronic permittivity. The principal indices are listed lowest first, and the birefringence is their spread.", "Tensors have x along a and y in the plane of a and b, and a Born tensor is that of the atom at its site's listed position, with a row for each direction of the field.", "The structure's stability wasn't tested in HSE06.", "The remaining notes are on the crystal's structure and ground state.", "The gap in r²SCAN is typically 20 to 30% too narrow, by our tests."], "structure": {"cell": {"a": 3.244, "c": 10.176}, "sites": [["Sc", "2b", "1/3", "2/3", 0], ["Al", "2a", 0, 0, 0.2167], ["C", "2b", "1/3", "2/3", 0.6381], ["O", "2a", 0, 0, 0.3932]], "relaxed_in": "r²SCAN", "starting_structure": "a calculated one from the Materials Project"}, "values": {"electronic_permittivity": 6.4, "refractive_index": 2.53, "principal_refractive_indices": [2.302, 2.636, 2.636], "birefringence": 0.334, "reflectance_below_the_gap": 0.188, "electronic_polarisability_Å3_per_formula_unit": 7.12, "electronic_permittivity_tensor": [[6.95, 0, 0], [0, 6.95, 0], [0, 0, 5.3]], "born_charges_e": [{"site": "Sc", "mean": 3.68, "tensor": [[3.93, 0, 0], [0, 3.93, 0], [0, 0, 3.2]]}, {"site": "Al", "mean": 2.52, "tensor": [[2.42, 0, 0], [0, 2.42, 0], [0, 0, 2.72]]}, {"site": "C", "mean": -3.37, "tensor": [[-3.88, 0, 0], [0, -3.88, 0], [0, 0, -2.35]]}, {"site": "O", "mean": -2.84, "tensor": [[-2.47, 0, 0], [0, -2.47, 0], [0, 0, -3.57]]}]}, "ground_state": {"method": "r²SCAN", "program": "dft", "energy_above_hull_meV_per_atom": 0, "magnetic_order": "none"}, "run_times": {"this_property": ["HSE06 single point (8 atoms, 72 k-points): 12 s on 16 vCPUs (Intel Xeon).", "HSE06 DFPT permittivity and Born charges with their ground state (8 atoms, 72 k-points, 400-point k-mesh for the field's response in a reduced basis, 32-point k-mesh for the exact exchange in that response): 3.6 min on 16 vCPUs (AMD EPYC).", "Together these used 61 vCPU-minutes."]}}